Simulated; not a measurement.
{"formula": "Ti3SbS8", "space_group": "R-3m", "property": "electric field gradients and quadrupole couplings", "method": {"name": "r²SCAN+rVV10", "program": "dft", "known_error": "In our tests on 74 crystals, 83 quadrupole couplings of various elements lay typically 10% from the measured ones, and within 25% four times in five, though small ones can be far off."}, "notes": ["The gradients are for atoms at rest. Vzz is the tensor's principal value of largest size. A coupling is the size of eQVzz/h, for the isotope's tabulated quadrupole moment Q (Stone, IAEA, INDC(NDS)-0833, 2021). A site's number counts its element's sites in the structure's order.", "Spin–orbit coupling is left out, which can move the gradients at and beside Sb. In our tests it moved some heavy elements' by next to nothing, and Bi's in Bi₂Se₃ by over half."], "caution": "Some of these results are doubtful; see the notes after them.", "structure": {"cell": {"a": 7.038, "c": 17.66}, "sites": [["Ti", "9d", 0.5, 0, 0.5], ["Sb", "3b", 0, 0, 0.5], ["S", "6c", 0, 0, 0.2446], ["S", "18h", 0.1599, 0.8401, 0.087]], "relaxed_in": "r²SCAN+rVV10", "starting_structure": "a calculated one from the Alexandria database"}, "values": {"sites": {"Ti": {"Vzz_1e21_V_per_m2": 1.05, "asymmetry": 1.0, "isotope": "49Ti", "quadrupole_coupling_size_MHz": 6.25, "highest_NQR_line_MHz": 1.2}, "Sb": {"Vzz_1e21_V_per_m2": -3.74, "asymmetry": 0.01, "Vzz_axis": "along c", "isotope": "121Sb", "quadrupole_coupling_size_MHz": 49.1, "highest_NQR_line_MHz": 14.7}, "S1": {"Vzz_1e21_V_per_m2": -1.97, "asymmetry": 0.0, "isotope": "33S", "quadrupole_coupling_size_MHz": 3.3, "highest_NQR_line_MHz": 1.65}, "S2": {"Vzz_1e21_V_per_m2": 8.9, "asymmetry": 0.23, "isotope": "33S", "quadrupole_coupling_size_MHz": 14.9, "highest_NQR_line_MHz": 7.53}}}, "ground_state": {"method": "r²SCAN+rVV10", "program": "dft", "energy_above_hull_meV_per_atom": 51, "magnetic_order": "none"}, "notes_on_the_results": {"notes": ["By Löwdin's projections, Sb's p orbital along the axis of Vzz holds 0.80 electrons, and the two across it 0.79 each on average. These counts move charge from anions to cations, so they compare only between sites with like neighbours, and to about 0.03 electron. In our tests an imbalance of under 0.2 electron followed the gradient poorly.", "At Ti, S1 and S2, a coarser mesh of k-points may change the gradient by up to a quarter, or by 0.04 × 10²¹ V/m² where it is small.", "Where the asymmetry is near 1, Vzz's sign and axis say little.", "The remaining notes are on the crystal's structure and ground state.", "The crystal's relaxation began in space group C2/m with 12 atoms in the primitive cell, and ended within 0.03 Å of the higher symmetry of space group R-3m."]}, "run_times": {"this_property": ["r²SCAN+rVV10 single point with electric field gradients, 2 runs (12 atoms): 13 s (7×7×7 k-mesh) and 21 s (9×9×9 k-mesh) on 16 vCPUs (AMD EPYC).", "r²SCAN+rVV10 single point (12 atoms, 7×7×7 k-mesh): 16 s on 16 vCPUs (AMD EPYC).", "Together these used 13 vCPU-minutes."]}}